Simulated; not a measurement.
{"formula": "SmTiO3Cl", "space_group": "C2/m", "property": "surface energy and band edges", "of": {"face": "(0 0 1)", "termination": "Cl, with Sm at 1.05 Å beneath it as cut"}, "method": {"name": "r²SCAN on a slab, with HSE06 for the band edges that are marked so", "program": "our DFT code", "known_error": "In our tests on ten faces, ionisation energies were on average 0.4 eV off in HSE06 and 0.8 in r²SCAN, and up to 1.1 and 1.7 too low (MgO), and seven faces' affinities 0.3 and 0.4 eV off on average, and up to 0.9 and 1.2; the surface energy is untested."}, "notes": ["The cut breaks 10.4 Sm–Cl (2.93 Å) bonds per nm², for the two new faces together.", "The band edges leave out the 4f levels of Sm, which may really lie in the gap and set the ionisation energy or the affinity.", "The slab is bare and stoichiometric. A learned potential (PET-OMat) chose its cut and starting positions, from which r²SCAN relaxed it, with its middle held. A reconstruction may have been missed.", "The remaining notes are on the crystal's structure and ground state.", "Sm is calculated as trivalent, with its 4f electrons held in the core, so their moment and levels are left out. Its PAW file is pslibrary's, regenerated with an added f projector that was set by agreement with VASP.", "Sm's empty 4f level may really lie below the conduction band, and narrow the gap.", "The gap in r²SCAN is usually too narrow, unless a real 4f level lies inside it."], "structure": {"cell": {"a": 9.767, "b": 3.945, "c": 10.098, "beta": 106.68}, "sites": [["Sm", "4i", 0.22, 0, 0.2055], ["Ti", "4i", 0.3794, 0, 0.5659], ["O", "4i", 0.1682, 0, 0.4385], ["O", "4i", 0.3519, 0, 0.7408], ["O", "4i", 0.4235, 0, 0.3793], ["Cl", "4i", 0.1124, 0, 0.9033]], "relaxed_in": "r²SCAN", "starting_structure": "a measured one from the Crystallography Open Database", "slab": {"atoms": 36, "thickness_A": 29.0, "surface_cell": {"a": 3.95, "b": 5.27, "gamma": 112.0}}}, "values": {"surface_energy_J_per_m2": 0.35, "ionisation_energy_eV": 7.63, "electron_affinity_eV": 3.87, "ionisation_energy_hse06_eV": 8.3, "electron_affinity_hse06_eV": 3.32, "gap_at_face_eV": 3.76, "tensile_surface_stress_averaged_over_directions_N_per_m": 1.4, "outer_atoms_move_out_from_slab_middle_A": {"Cl": 0.19}}, "ground_state": {"method": "r²SCAN", "program": "our DFT code", "energy_above_hull_meV_per_atom": 0, "magnetic_order_without_4f_moments": "none"}, "run_times": {"this_property": ["The learned potential PET-OMat, first guess at the structure, which DFT may not use (12 atoms): 9 s on 4 vCPUs (Intel Xeon).", "The learned potential PET-OMat, screening and relaxations of candidate slabs, 3 runs (at most 128 atoms): from 55 s (1 face) to 4.2 min (14 faces) on 16 vCPUs (AMD EPYC), summing to 6.9 min.", "Our DFT code, r²SCAN relaxation in a fixed cell (24 atoms, 25 k-points, cell with vacuum, 5 steps): 22 s on 4 vCPUs (Intel Xeon 6975P-C).", "Our DFT code, r²SCAN relaxation in a fixed cell, 5 runs (cell with vacuum): from 17 s (36 atoms, 25 k-points, 2 steps) to 46 s (108 atoms, 4 k-points, 7 steps) on 16 vCPUs (AMD EPYC), summing to 2.6 min.", "Our DFT code, r²SCAN single point, 6 runs: from 9 s (12 atoms, 72 k-points) to 32 s (36 atoms, 8 k-points, cell with vacuum) on 4 vCPUs (AMD EPYC), summing to 1.7 min.", "Our DFT code, r²SCAN single point, 6 runs (cell with vacuum): from 16 s (36 atoms, 36 k-points) to 36 s (108 atoms, 6 k-points) on 16 vCPUs (AMD EPYC), summing to 2.4 min.", "Our DFT code, r²SCAN single point with band energies, 3 runs (cell with vacuum): from 32 s (36 atoms, 36 k-points, bands at 43 k-points) to 70 s (108 atoms, 6 k-points, bands at 14 k-points) on 16 vCPUs (AMD EPYC), summing to 2.4 min.", "Our DFT code, r²SCAN single point with band energies, 2 runs (12 atoms, bands at 1 k-point): 6 s (30 k-points) and 8 s (54 k-points) on 4 vCPUs (AMD EPYC).", "Our DFT code, HSE06 single point with band energies (12 atoms, 30 k-points, bands at 4 k-points): 66 s on 16 vCPUs (AMD EPYC).", "Our DFT code, HSE06 single point, 3 runs (cell with vacuum): from 4.0 min (24 atoms, 16 k-points) to 91 min (72 atoms, 4 k-points) on 16 vCPUs (AMD EPYC), summing to 1.9 h.", "Together these used 35 vCPU-hours.", "These runs were for 3 cuts of its faces together."]}}